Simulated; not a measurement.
{"formula": "Sr3AuGe3", "space_group": "C2/m", "property": "Mössbauer parameters", "of": {"nucleus": "197Au"}, "method": {"name": "r²SCAN", "program": "dft", "known_error": "Those of linear gold(I) were 11 to 38% too small, and those of square-planar gold(III) up to 1.9 mm/s off, most of all where the measured one is near zero."}, "notes": ["Spin–orbit coupling is left out, which can move the gradients at and beside Au. In our tests it moved some heavy elements' by next to nothing, and Bi's in Bi₂Se₃ by over half.", "The line was fitted to shifts from −1.47 to +2.45 mm/s, so one outside that range may be further off."], "values": {"sites": {"Au": {"isomer_shift_mm_per_s": null, "quadrupole_splitting_mm_per_s": 4.55, "Vzz_1e21_V_per_m2": 42.8, "asymmetry": 0.07, "Vzz_axis": "at 88° to its shortest bond (to Ge)"}}}, "structure": {"cell": {"a": 11.49, "b": 4.633, "c": 15.226, "beta": 110.03}, "sites": [["Sr", "4i", 0.0413, 0, 0.2778], ["Sr", "4i", 0.1727, 0, 0.577], ["Sr", "4i", 0.3092, 0, 0.8929], ["Au", "4i", 0.4143, 0, 0.1287], ["Ge", "4i", 0.0571, 0, 0.9454], ["Ge", "4i", 0.335, 0, 0.2769], ["Ge", "4i", 0.4662, 0, 0.5734]], "relaxed_in": "r²SCAN", "starting_structure": "a guess, made by putting other elements into another crystal's structure, and relaxing or resizing it with learned potentials"}, "ground_state": {"method": "r²SCAN", "program": "dft", "energy_above_hull_meV_per_atom": 0, "magnetic_order": "none"}, "notes_on_the_results": {"notes": ["The parameters are for atoms at rest. Velocities are for the γ ray of 77.3 keV. The splitting has the sign of eQVzz, for the ground level's tabulated quadrupole moment Q of +547 mb (Stone, IAEA, INDC(NDS)-0833, 2021).", "At Au the isomer shift comes out as +3.94 mm/s.", "By Löwdin's projections in the DFT code, Au's d orbitals hold 9.62 electrons, and dxy + dx²−y² − (dxz + dyz)/2 − dz² is −0.04, with z along the axis of Vzz. These counts move charge from anions to cations, so they compare only between sites with like neighbours, and to about 0.03 electron. A positive imbalance makes Vzz more positive, but uneven p orbitals, which aren't counted, often outweigh it.", "The isomer shift is against a source in Pt, from the density at the nucleus by a straight line that is fitted to the measured shifts of 12 sites. It misses those by nearly a fifth of their range, so the shift isn't given as a value."]}, "run_times": {"this_property": ["r²SCAN single point with electric field gradients (14 atoms, 540 k-points): 30 s on 16 vCPUs (AMD EPYC).", "r²SCAN single point with electric field gradients on a coarser k-mesh as a check (14 atoms, 288 k-points): 3.1 min on 4 vCPUs (Intel Xeon).", "r²SCAN single point (14 atoms, 288 k-points): 27 s on 16 vCPUs (AMD EPYC).", "Together these used 28 vCPU-minutes."]}}